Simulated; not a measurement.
{"formula": "C16H12Cl2O4", "space_group": "P-1", "property": "spin–orbit splittings at the band edges", "method": {"name": "r²SCAN with spin–orbit coupling", "program": "dft", "known_error": "In our tests on 11 semiconductors with no atom heavier than tellurium, r²SCAN's split-off energies were typically 5% under the measured ones (in Carrier and Wei, arXiv:cond-mat/0403409), while its gaps are usually too narrow, and its spin splittings have had only one test against measurement (Sakano et al., arXiv:1205.3005)."}, "notes": ["The bands, and so the gap, were made self-consistent with spin–orbit coupling, with no atom moved.", "The crystal has an inversion, which with time reversal keeps every level twofold, so no band's spins are split.", "Coordinates of k are in the reciprocal axes of the conventional cell.", "The remaining notes are on the crystal's structure and ground state.", "In a crystal of molecules, the gap in r²SCAN+rVV10 was typically 35 to 45% narrower than by G₀W₀ in our tests."], "structure": {"cell": {"a": 7.588, "b": 7.885, "c": 12.512, "alpha": 104.14, "beta": 99.01, "gamma": 91.58}, "sites": [["C", "2i", 0.0487, 0.1053, 0.3764], ["C", "2i", 0.0525, 0.2384, 0.4737], ["C", "2i", 0.1045, 0.7242, 0.483], ["C", "2i", 0.1106, 0.9888, 0.6779], ["C", "2i", 0.1465, 0.3165, 0.1682], ["C", "2i", 0.1735, 0.1468, 0.1122], ["C", "2i", 0.1828, 0.4561, 0.1232], ["C", "2i", 0.2263, 0.3346, 0.528], ["C", "2i", 0.2396, 0.1162, 0.0121], ["C", "2i", 0.2462, 0.4281, 0.0214], ["C", "2i", 0.2647, 0.8179, 0.5358], ["C", "2i", 0.2658, 0.9482, 0.6335], ["C", "2i", 0.2755, 0.2556, 0.9682], ["C", "2i", 0.2831, 0.5709, 0.9678], ["C", "2i", 0.3529, 0.6294, 0.8018], ["C", "2i", 0.3889, 0.5259, 0.6909], ["H", "2i", 0.1013, 0.622, 0.4072], ["H", "2i", 0.115, 0.0934, 0.7528], ["H", "2i", 0.0981, 0.3427, 0.2473], ["H", "2i", 0.1449, 0.0375, 0.1466], ["H", "2i", 0.1728, 0.0759, 0.3452], ["H", "2i", 0.2379, 0.7081, 0.7922], ["H", "2i", 0.2647, -0.0159, 0.9704], ["H", "2i", 0.3308, 0.2335, 0.8919], ["H", "2i", 0.3874, 0.7884, 0.5034], ["H", "2i", 0.4361, 0.6112, 0.643], ["H", "2i", 0.4692, 0.7164, 0.8472], ["H", "2i", 0.4886, 0.4312, 0.7009], ["O", "2i", 0.2222, 0.432, 0.6315], ["O", "2i", 0.2852, 0.7267, 0.0095], ["O", "2i", 0.3153, 0.5046, 0.8635], ["O", "2i", 0.3588, 0.326, 0.4843], ["Cl", "2i", 0.1447, 0.6629, 0.1998], ["Cl", "2i", 0.4665, 0.0628, 0.7028]], "relaxed_in": "r²SCAN+rVV10", "starting_structure": "a measured one from the Crystallography Open Database"}, "values": {"r²SCAN_gap_without_the_coupling_eV": 3.61, "r²SCAN_gap_with_the_coupling_eV": 3.61, "valence_top_at": "zone-boundary point k = (0, 0.5, 0)", "conduction_bottom_at": "zone-boundary point k = (0.5, 0, 0)", "valence_spin_splitting_meV": 0, "valence_spin_splitting_coefficient_α_eV_Å": 0, "conduction_spin_splitting_meV": 0, "conduction_spin_splitting_coefficient_α_eV_Å": 0}, "ground_state": {"method": "r²SCAN+rVV10", "program": "dft", "energy_above_hull_meV_per_atom": 244, "magnetic_order": "none"}, "notes_on_the_results": {"notes": ["Without the coupling, neither edge is a threefold level that lies clear of the other bands, so no split-off energy is given."]}, "run_times": {"this_property": ["r²SCAN single point, 2 runs (68 atoms): 17 s (18 k-points) and 67 s (72 k-points) on 16 vCPUs (Intel Xeon).", "r²SCAN single point with band energies, 3 runs (68 atoms, 18 k-points): from 16 s (bands at 15 k-points) to 59 s (bands at 95 k-points) on 16 vCPUs (Intel Xeon), summing to 1.7 min.", "r²SCAN+SOC single point with band energies (68 atoms, 18 k-points, with a search for the band edges over many further k-points): 96 s on 16 vCPUs (Intel Xeon).", "Together these used 75 vCPU-minutes."]}}